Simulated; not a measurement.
{"formula": "DyBO3", "space_group": "P-1", "property": "infrared spectrum", "method": {"name": "r²SCAN, from the harmonic vibrations at Γ and the Born charges", "program": "our DFT code", "known_error": "In our tests of r²SCAN on 200 measured infrared and Raman lines of 41 crystals, half of the frequencies were within 1.6% and nine in ten within 7%, soft ones worst, but no intensity was compared with a measurement; none of those tests used our PAW files with 4f in the core."}, "notes": ["By symmetry, the optical modes are 30Ag, seen in Raman spectra alone; and 27Au, seen in infrared spectra alone.", "Only a few kinds of bond are examined in naming a mode's motion, so it may also stretch others.", "The lines are at their harmonic, transverse frequencies. Stability away from Γ wasn't calculated. Intensities are areas, averaged over directions and for a mole of the formula as it's written. A relative one has the largest as 100, and is null where symmetry forbids the line. Only the main shares of the kinetic energy are given.", "The remaining notes are on the crystal's structure and ground state.", "The measured crystal that matches it was made under high pressure, and may be only metastable at normal pressure.", "A real form can lie above another if it is made at high pressure or temperature. DFT can also misrank two forms, as r²SCAN puts rutile above anatase, and hcp Co above bcc.", "Dy is calculated as trivalent, with its 4f electrons held in the core, so their moment and levels are left out. Its PAW file is pslibrary's, regenerated with an added f projector that was set by agreement with VASP.", "The gap in r²SCAN is usually too narrow, but the 4f levels that are left out, above all Pr's and Tb's, can really lie inside a wide gap, and make the real one narrower still."], "caution": "Some of these results are doubtful; see the notes after them.", "structure": {"cell": {"a": 6.109, "b": 6.35, "c": 6.354, "alpha": 92.3, "beta": 107.82, "gamma": 108.03}, "sites": [["Dy", "2i", 0.0542, 0.3435, 0.2712], ["Dy", "2i", 0.4396, 0.2209, 0.8189], ["B", "2i", 0.0225, 0.7863, 0.2386], ["B", "2i", 0.4853, 0.2675, 0.2793], ["O", "2i", 0.0355, 0.0243, 0.774], ["O", "2i", 0.0906, 0.3688, 0.6451], ["O", "2i", 0.1528, 0.7174, 0.1246], ["O", "2i", 0.3697, 0.385, 0.1274], ["O", "2i", 0.3815, 0.8392, 0.7958], ["O", "2i", 0.4451, 0.261, 0.4762]], "relaxed_in": "r²SCAN", "starting_structure": "a measured one from the Crystallography Open Database"}, "values": {"infrared_active_lines": 27, "strongest_line_cm-1": 1360, "its_intensity_km_per_mol": 924, "total_intensity_km_per_mol": 4405, "highest_polar_longitudinal_frequency_cm-1": 1486, "lines": [{"frequency_cm-1": 80, "symmetry": "Ag", "relative_intensity": null, "raman_active": true, "kinetic_energy": "Dy 84%"}, {"frequency_cm-1": 86, "symmetry": "Ag", "relative_intensity": null, "raman_active": true, "kinetic_energy": "Dy 89%"}, {"frequency_cm-1": 101, "symmetry": "Au", "relative_intensity": 3, "raman_active": false, "kinetic_energy": "Dy 53%, O 41%"}, {"frequency_cm-1": 109, "symmetry": "Au", "relative_intensity": 2, "raman_active": false, "kinetic_energy": "Dy 78%, O 20%"}, {"frequency_cm-1": 112, "symmetry": "Ag", "relative_intensity": null, "raman_active": true, "kinetic_energy": "Dy 83%"}, {"frequency_cm-1": 121, "symmetry": "Ag", "relative_intensity": null, "raman_active": true, "kinetic_energy": "Dy 85%"}, {"frequency_cm-1": 123, "symmetry": "Au", "relative_intensity": 4, "raman_active": false, "kinetic_energy": "Dy 67%, O 30%"}, {"frequency_cm-1": 148, "symmetry": "Ag", "relative_intensity": null, "raman_active": true, "kinetic_energy": "Dy 87%"}, {"frequency_cm-1": 149, "symmetry": "Ag", "relative_intensity": null, "raman_active": true, "kinetic_energy": "Dy 86%"}, {"frequency_cm-1": 152, "symmetry": "Au", "relative_intensity": 2, "raman_active": false, "kinetic_energy": "Dy 58%, O 39%"}, {"frequency_cm-1": 170, "symmetry": "Au", "relative_intensity": 2, "raman_active": false, "kinetic_energy": "O 71%, Dy 26%"}, {"frequency_cm-1": 176, "symmetry": "Ag", "relative_intensity": null, "raman_active": true, "kinetic_energy": "O 63%, Dy 34%"}, {"frequency_cm-1": 203, "symmetry": "Au", "relative_intensity": 20, "raman_active": false, "kinetic_energy": "O 70%, Dy 21%", "motion": "shifts BO₃ groups"}, {"frequency_cm-1": 216, "symmetry": "Au", "relative_intensity": 15, "raman_active": false, "kinetic_energy": "O 78%, Dy 17%", "motion": "stretches Dy–O"}, {"frequency_cm-1": 218, "symmetry": "Ag", "relative_intensity": null, "raman_active": true, "kinetic_energy": "O 91%", "motion": "turns BO₃ groups"}, {"frequency_cm-1": 227, "symmetry": "Au", "relative_intensity": 19, "raman_active": false, "kinetic_energy": "O 80%", "motion": "stretches Dy–O"}, {"frequency_cm-1": 231, "symmetry": "Ag", "relative_intensity": null, "raman_active": true, "kinetic_energy": "O 83%"}, {"frequency_cm-1": 244, "symmetry": "Ag", "relative_intensity": null, "raman_active": true, "kinetic_energy": "O 86%", "motion": "turns BO₃ groups"}, {"frequency_cm-1": 260, "symmetry": "Ag", "relative_intensity": null, "raman_active": true, "kinetic_energy": "O 84%"}, {"frequency_cm-1": 282, "symmetry": "Au", "relative_intensity": 16, "raman_active": false, "kinetic_energy": "O 80%", "motion": "stretches Dy–O"}, {"frequency_cm-1": 287, "symmetry": "Ag", "relative_intensity": null, "raman_active": true, "kinetic_energy": "O 79%, B 17%", "motion": "shifts BO₃ groups"}, {"frequency_cm-1": 298, "symmetry": "Ag", "relative_intensity": null, "raman_active": true, "kinetic_energy": "O 84%", "motion": "shifts BO₃ groups"}, {"frequency_cm-1": 299, "symmetry": "Au", "relative_intensity": 2, "raman_active": false, "kinetic_energy": "O 81%", "motion": "stretches Dy–O"}, {"frequency_cm-1": 304, "symmetry": "Au", "relative_intensity": 12, "raman_active": false, "kinetic_energy": "O 85%", "motion": "turns BO₃ groups"}, {"frequency_cm-1": 314, "symmetry": "Au", "relative_intensity": 12, "raman_active": false, "kinetic_energy": "O 87%", "motion": "stretches Dy–O"}, {"frequency_cm-1": 317, "symmetry": "Ag", "relative_intensity": null, "raman_active": true, "kinetic_energy": "O 83%", "motion": "shifts BO₃ groups"}, {"frequency_cm-1": 336, "symmetry": "Au", "relative_intensity": 19, "raman_active": false, "kinetic_energy": "O 83%", "motion": "stretches Dy–O"}, {"frequency_cm-1": 338, "symmetry": "Ag", "relative_intensity": null, "raman_active": true, "kinetic_energy": "O 87%", "motion": "shifts BO₃ groups"}, {"frequency_cm-1": 359, "symmetry": "Ag", "relative_intensity": null, "raman_active": true, "kinetic_energy": "O 88%", "motion": "turns BO₃ groups"}, {"frequency_cm-1": 365, "symmetry": "Au", "relative_intensity": 2, "raman_active": false, "kinetic_energy": "O 96%", "motion": "turns BO₃ groups"}, {"frequency_cm-1": 384, "symmetry": "Au", "relative_intensity": 1, "raman_active": false, "kinetic_energy": "O 89%", "motion": "stretches Dy–O"}, {"frequency_cm-1": 393, "symmetry": "Ag", "relative_intensity": null, "raman_active": true, "kinetic_energy": "O 94%", "motion": "turns BO₃ groups"}, {"frequency_cm-1": 417, "symmetry": "Ag", "relative_intensity": null, "raman_active": true, "kinetic_energy": "O 95%", "motion": "turns BO₃ groups"}, {"frequency_cm-1": 561, "symmetry": "Au", "relative_intensity": 1, "raman_active": false, "kinetic_energy": "O 89%", "motion": "bends BO₃ groups"}, {"frequency_cm-1": 579, "symmetry": "Ag", "relative_intensity": null, "raman_active": true, "kinetic_energy": "O 89%", "motion": "bends BO₃ groups"}, {"frequency_cm-1": 580, "symmetry": "Au", "relative_intensity": 0, "raman_active": false, "kinetic_energy": "O 89%", "motion": "bends BO₃ groups"}, {"frequency_cm-1": 588, "symmetry": "Ag", "relative_intensity": null, "raman_active": true, "kinetic_energy": "O 88%", "motion": "bends BO₃ groups"}, {"frequency_cm-1": 653, "symmetry": "Ag", "relative_intensity": null, "raman_active": true, "kinetic_energy": "O 90%", "motion": "bends BO₃ groups"}, {"frequency_cm-1": 667, "symmetry": "Au", "relative_intensity": 0, "raman_active": false, "kinetic_energy": "O 83%, B 16%", "motion": "bends BO₃ groups"}, {"frequency_cm-1": 677, "symmetry": "Ag", "relative_intensity": null, "raman_active": true, "kinetic_energy": "O 89%", "motion": "bends BO₃ groups"}, {"frequency_cm-1": 680, "symmetry": "Au", "relative_intensity": 4, "raman_active": false, "kinetic_energy": "O 88%", "motion": "bends BO₃ groups"}, {"frequency_cm-1": 713, "symmetry": "Au", "relative_intensity": 25, "raman_active": false, "kinetic_energy": "B 79%, O 21%", "motion": "bends BO₃ groups"}, {"frequency_cm-1": 725, "symmetry": "Ag", "relative_intensity": null, "raman_active": true, "kinetic_energy": "B 73%, O 27%", "motion": "bends BO₃ groups"}, {"frequency_cm-1": 731, "symmetry": "Ag", "relative_intensity": null, "raman_active": true, "kinetic_energy": "B 72%, O 28%", "motion": "bends BO₃ groups"}, {"frequency_cm-1": 739, "symmetry": "Au", "relative_intensity": 6, "raman_active": false, "kinetic_energy": "B 68%, O 31%", "motion": "bends BO₃ groups"}, {"frequency_cm-1": 950, "symmetry": "Au", "relative_intensity": 0, "raman_active": false, "kinetic_energy": "O 97%", "motion": "stretches B–O symmetrically"}, {"frequency_cm-1": 957, "symmetry": "Ag", "relative_intensity": null, "raman_active": true, "kinetic_energy": "O 98%", "motion": "stretches B–O symmetrically"}, {"frequency_cm-1": 961, "symmetry": "Au", "relative_intensity": 1, "raman_active": false, "kinetic_energy": "O 97%", "motion": "stretches B–O symmetrically"}, {"frequency_cm-1": 967, "symmetry": "Ag", "relative_intensity": null, "raman_active": true, "kinetic_energy": "O 98%", "motion": "stretches B–O symmetrically"}, {"frequency_cm-1": 1184, "symmetry": "Au", "relative_intensity": 62, "raman_active": false, "kinetic_energy": "B 74%, O 26%", "motion": "stretches B–O antisymmetrically"}, {"frequency_cm-1": 1188, "symmetry": "Au", "relative_intensity": 81, "raman_active": false, "kinetic_energy": "B 72%, O 28%", "motion": "stretches B–O antisymmetrically"}, {"frequency_cm-1": 1201, "symmetry": "Ag", "relative_intensity": null, "raman_active": true, "kinetic_energy": "B 73%, O 27%", "motion": "stretches B–O antisymmetrically"}, {"frequency_cm-1": 1210, "symmetry": "Ag", "relative_intensity": null, "raman_active": true, "kinetic_energy": "B 72%, O 28%", "motion": "stretches B–O antisymmetrically"}, {"frequency_cm-1": 1340, "symmetry": "Au", "relative_intensity": 65, "raman_active": false, "kinetic_energy": "B 73%, O 27%", "motion": "stretches B–O antisymmetrically"}, {"frequency_cm-1": 1344, "symmetry": "Ag", "relative_intensity": null, "raman_active": true, "kinetic_energy": "B 75%, O 25%", "motion": "stretches B–O antisymmetrically"}, {"frequency_cm-1": 1360, "symmetry": "Au", "relative_intensity": 100, "raman_active": false, "kinetic_energy": "B 72%, O 28%", "motion": "stretches B–O antisymmetrically"}, {"frequency_cm-1": 1367, "symmetry": "Ag", "relative_intensity": null, "raman_active": true, "kinetic_energy": "B 74%, O 26%", "motion": "stretches B–O antisymmetrically"}]}, "ground_state": {"method": "r²SCAN", "program": "our DFT code", "energy_above_hull_meV_per_atom": 23, "magnetic_order_without_4f_moments": "none"}, "notes_on_the_results": {"notes": ["The second strongest line, at 1188 cm⁻¹, is 81% as strong as the strongest, so a small error could make them change places.", "The Born charges, as means over directions and each element's atoms, are 3.87 for Dy, 2.23 for B and −2.03 for O. A line's dipole needn't follow from the mean Born charges, since their principal values run from 0.82 to 3.24 for B and from −3.29 to −1.07 for O.", "The remaining notes are on the crystal's structure and ground state.", "The crystal lies 23 meV per atom above another structure of this formula, one built by analogy with a form of ErBO₃, in space group C2/c."]}, "run_times": {"this_property": ["Our DFT code, r²SCAN DFPT Γ-point phonons, permittivity and Born charges with their ground state (20 atoms, 48 k-points): 10 min on 16 vCPUs (AMD EPYC)."]}}